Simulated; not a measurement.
{"formula": "HgSiTe3", "space_group": "C2/m", "property": "electric field gradients and quadrupole couplings", "method": {"name": "r²SCAN+rVV10", "program": "dft", "known_error": "These runs use's own PAW data, which differ from the ground state's."}, "notes": ["The gradients are for atoms at rest. Vzz is the tensor's principal value of largest size. A coupling is the size of eQVzz/h, for the isotope's tabulated quadrupole moment Q (Stone, IAEA, INDC(NDS)-0833, 2021). A site's number counts its element's sites in the structure's order.", "Spin–orbit coupling is left out, which can move the gradients at and beside Hg and Te. In our tests it moved some heavy elements' by next to nothing, and Bi's in Bi₂Se₃ by over half.", "We haven't compared a gradient at Hg with measurement, so the known error doesn't cover it.", "The remaining notes are on the crystal's structure and ground state.", "Without spin–orbit coupling, a narrow gap in r²SCAN+rVV10 of a compound of Sb, Te, Hg or Tl can be too wide as well as too narrow."], "values": {"sites": {"Hg": {"Vzz_1e21_V_per_m2": 14.4, "asymmetry": 0.16, "Vzz_axis": "at 73° to its shortest bond (to Te)", "isotope": "201Hg", "quadrupole_coupling_size_MHz": 135, "highest_NQR_line_MHz": 67.8}, "Si": {"Vzz_1e21_V_per_m2": -0.53, "asymmetry": 0.26}, "Te1": {"Vzz_1e21_V_per_m2": -56.9, "asymmetry": 0.44}, "Te2": {"Vzz_1e21_V_per_m2": 25.6, "asymmetry": 0.79}, "Te3": {"Vzz_1e21_V_per_m2": 33.1, "asymmetry": 0.28}}}, "structure": {"cell": {"a": 12.361, "b": 7.745, "c": 8.703, "beta": 127.29}, "sites": [["Hg", "4g", 0, 0.2512, 0], ["Si", "4i", 0.3558, 0, 0.2884], ["Te", "4h", 0, 0.2497, 0.5], ["Te", "4i", 0.1564, 0, 0.2988], ["Te", "4i", 0.3073, 0, 0.9607]], "relaxed_in": "r²SCAN+rVV10", "starting_structure": "a calculated one from the Alexandria database"}, "ground_state": {"method": "r²SCAN+rVV10", "program": "dft", "energy_above_hull_meV_per_atom": 41, "magnetic_order": "none"}, "run_times": {"this_property": ["r²SCAN+rVV10 single point with electric field gradients (10 atoms, 5×5×5 k-mesh): 22 s on 4 vCPUs (Intel Xeon)."]}}